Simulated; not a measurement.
{"formula": "Tl2U3SbO12", "space_group": "C2/m", "property": "Bader charges", "method": {"name": "r²SCAN+U (U = 1 eV on uranium), with Bader's analysis of the density", "program": "our DFT code", "known_error": "In our tests on over 100 crystals, our DFT code's and VASP's mean charges of an element differed by 0.01 e in the median, and by about 0.3 e at most, in perchlorates, where our DFT code's match a calculation with all the electrons."}, "notes": ["Sites are numbered by element in the order of the structure's list, and are given only where an element's atoms differ by 0.05 e or more.", "A Bader charge is not an oxidation state: in a salt it's usually smaller, and in an alloy it also counts how the atoms share the space.", "Our own script averages the atoms' charges, and gives any maximum of the density on a bond between two like atoms of a non-metal or metalloid to those atoms.", "The values leave out spin–orbit coupling.", "The remaining notes are on the crystal's structure and ground state.", "The ground state's moments on uranium are the spins alone, without the orbital moments that spin–orbit coupling brings. The real moments on uranium, and their order, may be quite different, or they may vanish.", "In our tests on UO₂, CeO₂ and CeF₃, the gap in r²SCAN+U was about 1 to 3 eV too narrow (against the measured gaps in Chen and Kaltsoyannis, J. Phys. Chem. C 126, 11426, 2022; Lukens et al., Chemical Science, 2023; and Itoh et al., Journal of Luminescence, 2009).", "With spin–orbit coupling a gap in r²SCAN+U is usually too narrow, so it needn't be nearer the real one than the gap without.", "r²SCAN+U can choose the wrong magnetic order, or give one to a crystal that really has none.", "With a U, an order of the f orbitals can distort a crystal far more than it really does."], "caution": "The crystal's structure or ground state is in some doubt; see the notes after the results.", "values": {"mean_charges_e": {"Tl": 0.83, "U": 3.02, "Sb": 3.11, "O": -1.15}, "charges_of_unlike_sites_e": {"U1": 2.91, "U2": 3.07, "O1": -1.22, "O2": -1.1, "O3": -1.17, "O4": -1.13}, "mean_basin_volumes_Å3": {"Tl": 36.9, "U": 14.8, "Sb": 8.9, "O": 16.4}}, "structure": {"cell": {"a": 13.171, "b": 7.969, "c": 7.702, "beta": 123.42}, "sites": [["Tl", "4i", 0.3084, 0, 0.9672], ["U", "2a", 0, 0, 0], ["U", "4f", 0.25, 0.25, 0.5], ["Sb", "2c", 0, 0, 0.5], ["O", "4i", 0.0613, 0, 0.7993], ["O", "4i", 0.3119, 0, 0.569], ["O", "8j", 0.1234, 0.1741, 0.5633], ["O", "8j", 0.1319, 0.1929, 0.1905]], "relaxed_in": "r²SCAN+U (U = 1 eV on uranium)", "starting_structure": "a calculated one from the Alexandria database"}, "ground_state": {"method": "r²SCAN+U", "program": "our DFT code", "energy_above_hull_meV_per_atom": 36, "magnetic_order": "ferromagnetic", "kind_of_order_is_decided_in_this_method": false}, "notes_on_the_results": {"notes": ["The basins leave out 4% of the cell, where the density is under 0.001 electrons per bohr³.", "The remaining notes are on the crystal's structure and ground state.", "The crystal's relaxation moved far from the starting structure.", "The crystal's relaxation began in space group R-3m with 18 atoms in the primitive cell, and didn't keep that symmetry.", "The magnetic order is undecided, since the lowest states are too close to rank with confidence. The spins lie 7.7 Å or more apart and hardly couple, so they would be paramagnetic at all but the lowest temperatures."]}, "run_times": {"this_property": ["Our DFT code, r²SCAN+U single point with Bader charges (18 atoms, 128 k-points, spin-polarised): 87 s on 16 vCPUs (Intel Xeon)."]}}